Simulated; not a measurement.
{"formula": "Rb3Sb", "space_group": "P6_3/mmc", "property": "point defect", "of": {"defect": "Te on Sb's site"}, "method": {"name": "r²SCAN+rVV10 supercell at one k-point, searched from several starting structures in PBEsol, corrected for its size, and set against HSE06's band edges", "program": "VASP 6.6.1, with our DFT code for the band edges and the permittivity, and pydefect 0.10.1 for the correction"}, "notes": ["Charges from +1 to −1 were calculated, in a supercell of 48 atoms whose images lie 10.9 Å apart. There, at one mean-value k-point, away from Γ, VASP relaxed ten defect structures with PBEsol, and then, with r²SCAN+rVV10, the best at each charge that the defect held. A relaxation stops, often at its first step in the second functional, once it is predicted to gain under 4 meV more in the first or 8 meV in the second, and that gain is counted. One that runs out of steps may have up to 50 meV left. The size correction (after Kumagai and Oba) uses a static permittivity of 9.8 to 15.9 by axis.", "Only the nearest neighbours are listed, so longer bonds may be left out."], "caution": "Some of these results are doubtful; see the notes after them.", "structure": {"cell": {"a": 6.306, "c": 11.124}, "sites": [["Rb", "2b", 0, 0, 0.25], ["Rb", "4f", "1/3", "2/3", 0.5837], ["Sb", "2c", "1/3", "2/3", 0.25]], "relaxed_in": "r²SCAN+rVV10", "starting_structure": "a calculated one from the Materials Project"}, "values": {"host_band_gap_eV": 0.65, "stable_charges": [1, 0], "transition_levels": [{"charges": "+1/0", "above_valence_band_eV": 0.63, "below_conduction_band_eV": 0.02, "kind": "shallow donor"}], "formation_energy_with_fermi_level_at_valence_band_top_eV": {"+1": -0.5, "0": 0.13}, "formation_energy_with_fermi_level_in_mid_gap_eV": -0.17, "growth_for_these_energies": {"favours_the_defect": "most", "chemical_potentials_from_elements_at_0_K_eV": {"Te": -3.6, "Sb": -2.06}, "in_equilibrium_with": ["elemental Rb", "solid Rb₈Sb₂Te from Alexandria"]}}, "ground_state": {"method": "r²SCAN+rVV10", "program": "our DFT code", "energy_above_hull_meV_per_atom": 0, "magnetic_order": "none"}, "notes_on_the_results": {"notes": ["Aligned by the mean electrostatic potential, HSE06's valence-band top lies 0.20 eV below r²SCAN+rVV10's, and its conduction-band bottom 0.05 eV above r²SCAN+rVV10's, whose gap is 0.40 eV with the supercell's settings. These values leave out spin–orbit coupling, which narrows the ground state's gap by 0.03 eV. Unless it is said below, a deep level stays put while those edges move, so its depth changes by that edge's shift.", "The level (+1/0) is shallow: no deeper state of its electron was found by a search that began in PBEsol, and a hydrogen-like model with a calculated band mass of 0.17 free-electron masses binds it by roughly 0.017 eV.", "At a charge of +1, it has 11 Rb at 3.63 to 4.19 Å, where Sb had 11 Rb at 3.64 to 4.08 Å.", "At a charge of −1 the extra electrons spread widely from each of the search's usual starting structures that settled in PBEsol, whose conduction band lies too low. So four distorted starting structures were relaxed again at a k-point where that band lies 0.48 eV higher. None gave a settled structure with those electrons localised in the gap. A DX centre isn't ruled out.", "With the Fermi level at the valence-band top, the formation energy is 1.96 eV at a charge of −1. By these runs that charge is never stable, and in a larger cell the defect may not keep it.", "With the Fermi level less than 0.50 eV above the valence-band top its energy is below zero, so it would form until it had pushed the Fermi level back.", "Another form of this crystal is 3 meV per atom lower, so this one may be unstable to a distortion that this supercell can't hold.", "The remaining notes are on the crystal's structure and ground state.", "In r²SCAN+rVV10, a gap as narrow as this crystal's is often half the real one, or less."], "on_the_method": {"known_error": "Twenty donors' levels were 0.15 eV from measured ones on average, but the seven deeper than 0.1 eV were 0.4 off and the worst 1.4; formation energies were 0.5 eV off for Schottky and Frenkel pairs, nearly all in halides, and a like calculation of neutral oxygen vacancies was 0.8 eV off."}}, "run_times": {"this_property": ["Our DFT code, r²SCAN single point, 2 runs (8 atoms): 7 s (32 k-points) and 16 s (144 k-points) on 4 vCPUs (AMD EPYC).", "Our DFT code, r²SCAN single point with band energies, 2 runs (8 atoms, 75 k-points): 15 s (bands at 39 k-points) and 23 s (bands at 56 k-points) on 4 vCPUs (AMD EPYC).", "Our DFT code, HSE06 single point with band energies (8 atoms, 75 k-points, bands at 3 k-points): 1.8 min on 16 vCPUs (AMD EPYC).", "Our DFT code, r²SCAN single point with band energies (8 atoms, 75 k-points, bands at 4 k-points): 8 s on 4 vCPUs (AMD EPYC).", "Our DFT code, r²SCAN DFPT Γ-point phonons, permittivity and Born charges with their ground state (8 atoms, 144 k-points, further k-points of its own for the field's response): 70 s on 16 vCPUs (AMD EPYC).", "Our DFT code, r²SCAN DFPT Γ-point phonons with their ground state (8 atoms, 600 k-points): 84 s on 16 vCPUs (AMD EPYC).", "pydefect, finite-size charge corrections, 10 runs: 2 to 4 s each on 4 vCPUs, summing to 23 s.", "Its runs, timed or not, include those on the perfect crystal, and any on an element, but not those behind its hull of competing phases."]}}